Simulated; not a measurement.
{"formula": "ScAuAl", "space_group": "P-62c", "property": "surface energy and work function", "of": {"face": "(1 1 -2 2)", "terminations": ["half a plane of Au, with Au at 0.19 Å and Sc at 0.29 Å beneath it as cut", "half a plane of Au, with AuAl at 1.22 Å beneath it as cut"]}, "method": {"name": "r²SCAN on a slab", "program": "dft", "known_error": "In our r²SCAN tests, work functions were 0.2 eV too low on average and up to 0.7 (37 faces of 16 crystals), and five elements' mean surface energies within 21% of measurement; compounds' are untested."}, "notes": ["The surface stress is rough: in our test on one face of a metal, it went from 0.8 to 1.9 N/m with the mesh and the thickness.", "The cut leaves half of one plane on each side, and a face that ends in a whole plane can have very different values.", "The slab's two sides differ, so its energy and stress are their means, and any pair of numbers is in the order of the terminations.", "The slab is bare and stoichiometric. A learned potential (PET-OMat) chose its cut and starting positions, from which r²SCAN relaxed it, with its middle held. A reconstruction may have been missed, and no other thickness was tried.", "The values leave out spin–orbit coupling."], "values": {"mean_surface_energy_J_per_m2": 1.49, "work_function_eV": [3.75, 4.26], "mean_tensile_surface_stress_averaged_over_directions_N_per_m": 1.3, "outer_atoms_move_out_from_slab_middle_A": [{"Au": -0.26}, {"Au": -0.24}]}, "structure": {"cell": {"a": 7.204, "c": 7.366}, "sites": [["Sc", "6h", 0.0132, 0.4111, 0.25], ["Au", "2b", 0, 0, 0.25], ["Au", "4f", "1/3", "2/3", 0.5185], ["Al", "6g", 0.7408, 0, 0]], "relaxed_in": "r²SCAN", "starting_structure": "a calculated one from the Materials Project", "slab": {"atoms": 72, "thickness_A": 10.3, "surface_cell": {"a": 10.3, "b": 12.48, "gamma": 90.0}}}, "ground_state": {"method": "r²SCAN", "program": "dft", "energy_above_hull_meV_per_atom": 0, "magnetic_order": "none"}, "notes_on_the_results": {"notes": ["The cut breaks 14.0 Sc–Al (3.04 to 3.19 Å), 12.4 Sc–Au (2.84 to 2.92 Å), 8.6 Au–Al (2.62 to 2.71 Å), 7.8 Sc–Sc (3.66 to 3.69 Å) and 3.1 Al–Al (3.23 Å) bonds per nm², for the two new faces together.", "Another cut of this face gives 1.42 J/m², as the mean of its two sides."]}, "run_times": {"this_property": ["The learned potential PET-OMat, first guess at the structure, which DFT may not use (18 atoms): 11 s on 4 vCPUs (AMD EPYC).", "The learned potential PET-OMat, screening and relaxations of candidate slabs, 4 runs: from 48 s (at most 112 atoms, 1 face) to 3.8 min (at most 112 atoms, 12 faces) on 16 vCPUs, summing to 7.6 min.", "r²SCAN relaxation in a fixed cell, 4 runs (cell with vacuum): from 33 s (36 atoms, 25 k-points, 6 steps) to 2.9 min (72 atoms, 12 k-points, 5 steps) on 16 vCPUs (AMD EPYC), summing to 6.6 min.", "r²SCAN single point, 7 runs: from 18 s (18 atoms, 576 k-points) to 3.2 min (72 atoms, 30 k-points, cell with vacuum) on 16 vCPUs (AMD EPYC), summing to 9.9 min.", "Together these used 6.4 vCPU-hours.", "These runs were for 4 cuts of its faces together."]}}